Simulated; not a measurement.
{"formula": "Cs2CaZnF6", "space_group": "P-3m1", "property": "relaxed structure and formation energy", "method": {"name": "r²SCAN", "program": "dft", "known_error": "On oxides and halides in our tests, it missed measured formation enthalpies by 0.07 eV per atom and volumes by 1% on average. Its competing phases and elements may have used any of our builds. Put on one zero, their energies agreed within 0.13 meV per atom in nine of ten, but about one magnetic run in fifty ended in another state."}, "notes": ["A learned potential took the relaxation's first steps, and DFT finished it. No distortion of lower symmetry was looked for, except any that an order of spins or orbitals brings, so the crystal may be unstable against one.", "The hull is built from a list of measured and predicted phases of these elements, in the same method. Most of those were relaxed by a learned potential and then loosely by DFT, which in a few left the potential's cell as it was.", "The formation energy is relative to bcc Cs, fcc Ca, hcp Zn and F₂ molecules.", "Our list of phases has no other structure of this formula, so none was compared.", "The gap of a halide in r²SCAN is typically 25 to 35% too narrow, by our tests."], "structure": {"cell": {"a": 6.372, "c": 5.748}, "sites": [["Cs", "2d", "1/3", "2/3", 0.3283], ["Ca", "1a", 0, 0, 0], ["Zn", "1b", 0, 0, 0.5], ["F", "6i", 0.1442, 0.8558, 0.723]], "relaxed_in": "r²SCAN", "before_relaxation": {"source": "a calculated one from the Alexandria database", "space_group": "P-3m1", "cell": {"a": 6.496, "c": 5.83}, "sites": [["Cs", "2d", "1/3", "2/3", 0.3313], ["Ca", "1a", 0, 0, 0], ["Zn", "1b", 0, 0, 0.5], ["F", "6i", 0.1438, 0.8562, 0.7252]]}}, "values": {"formation_energy_eV_per_atom": -3.19, "energy_above_hull_meV_per_atom": 84, "cohesive_energy_eV_per_atom": 4.21, "band_gap_eV": 5.9, "gap_is_direct": true, "least_direct_gap_eV": 5.9, "density_g_per_cm3": 3.99, "volume_Å3_per_atom": 20.21, "magnetic_order": "none", "dimensions_of_bonding": 3, "is_polar": false, "nearest_neighbours_Å": {"Zn–F": 2.04, "Ca–F": 2.25, "Cs–F": 3.08}, "neighbours": {"Cs": "9 F (3 at 3.08 and 6 at 3.21 Å)", "Ca": "6 F at 2.25 Å [CaF₆ octahedron, angles 75 to 105°]", "Zn": "6 F at 2.04 Å [ZnF₆ octahedron, angles 85 to 95°]", "F": "1 Zn at 2.04 Å, 1 Ca at 2.25 Å and 3 Cs (1 at 3.08 and 2 at 3.21 Å)"}, "shortest_distances_of_other_pairs_Å": {"Ca–Zn": 2.87, "Cs–Zn": 3.81}, "lowest_mixture_of_other_formulas": [{"formula": "Cs4CaZn3F12", "space_group": "R-3m", "share_of_atoms": 0.667, "formation_energy_eV_per_atom": -3.042, "structure_is_by_analogy": true}, {"formula": "CsCaF3", "space_group": "Pm-3m", "share_of_atoms": 0.333, "formation_energy_eV_per_atom": -3.74, "structure_is_from": "the Materials Project"}], "energy_above_that_mixture_meV_per_atom": 84}, "notes_on_the_results": {"notes": ["Through its 6 F, Ca shares faces with 2 Zn. Through its 6 F, Zn shares faces with 2 Ca. That count leaves out Cs.", "No moments survive from a start with parallel spins.", "The band gap is direct, at Γ."]}, "run_times": {"relaxation_and_ground_state": ["The learned potential PET-MAD, first guess at the structure, which DFT may not use (10 atoms): 10 s on 4 vCPUs (AMD EPYC).", "r²SCAN single point, 2 runs (10 atoms): 7 s (48 k-points, spin-polarised) and 12 s (180 k-points) on 4 vCPUs (Intel Xeon).", "r²SCAN relaxation (10 atoms, 48 k-points, 4 steps): 11 s on 4 vCPUs (Intel Xeon).", "r²SCAN single point with band energies, 2 runs (10 atoms, 48 k-points): 9 s (bands at 22 k-points) and 15 s (bands at 57 k-points) on 4 vCPUs (Intel Xeon).", "Together these used 4.3 vCPU-minutes."]}}